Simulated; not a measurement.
{"formula": "SrRhGe3", "space_group": "I4mm", "property": "lattice thermal conductivity", "of": {"temperature_K": 600}, "method": {"name": "the phonons' Boltzmann equation with three-phonon, four-phonon and isotope scattering but none by electrons, and wave-like tunnelling between branches, on forces from r²SCAN", "program": "The DFT code, phono3py 4.13 and FourPhonon 1.3, with our own scripts for the force constants", "known_error": "In our test on six metals, against the lattice's part in published calculations that have the electrons' scattering, three came within 15% and three were about 2 to 4 times too high, and four carbides and nitrides that we checked for their high values were 4 to 9 times too high."}, "notes": ["The crystal is taken as perfectly ordered, and any mixing of its elements on one kind of site, as in a solid solution, would usually lower the conductivity, and greatly if their masses differ widely.", "The conductivity is a mean over directions, for the perfect lattice as it is at 0 K, whether or not that survives to this temperature.", "The force constants were fitted to the forces in 138 randomly displaced supercells, without the long-range forces of Born charges, which need a gap.", "In r²SCAN the crystal has no gap, or one of under 0.1 eV. Heat that electrons carry, which is most of a good metal's, is left out, and so is their scattering of phonons. In our test, InAs, InSb and black phosphorus, whose calculated gaps are under 0.1 eV, came within 13% of their measured conductivities. Cu, TiC and θ-TaN came within 15% of the lattice's part in published calculations that have that scattering, but W was 4 times as high. Al was about 2 to 3.5 times as high as published even without it.", "The strongest bonds set the cubic forces' share, which says little of a loosely held atom.", "The carriers' medians are weighted by the heat that each mode carries, and that of the free path needn't be the product of the other two. These medians follow whichever modes still carry the heat, so more scattering can raise them.", "Branches are counted from the lowest at each wavevector.", "The phonons' mesh has 2,366 wavevectors, and a listed mode's share of the heat is that of all its equivalent wavevectors together. The modes nearest Γ also stand for the longer waves that the mesh misses, so their shares, and those of the lowest frequencies, depend on the mesh.", "Tunnelling between branches is in the conductivity, and is left out of the shares of the heat and of the medians. Tunnelling isn't calculated again for any figure in grains, with one isotope or without four-phonon scattering.", "The grains' walls are taken to scatter every phonon.", "The heat capacity and the diffusivity too are the vibrations' alone.", "The supercells' electrons are smeared by 0.2 eV, which weakens any anomaly that comes from the Fermi surface.", "Wavevectors q are in the reciprocal axes of the conventional cell."], "structure": {"cell": {"a": 4.454, "c": 10.133}, "sites": [["Sr", "2a", 0, 0, 0], ["Rh", "2a", 0, 0, 0.3509], ["Ge", "2a", 0, 0, 0.5904], ["Ge", "4b", 0, 0.5, 0.2467]], "relaxed_in": "r²SCAN", "starting_structure": "a calculated one from the Open Quantum Materials Database"}, "values": {"conductivity_W_per_m_K": 1.8, "conductivity_by_axis_W_per_m_K": {"a": 1.8, "b": 1.8, "c": 1.7}, "isotopically_pure_conductivity_W_per_m_K": 1.8, "conductivity_in_100_nm_grains_W_per_m_K": 1.5, "lattice_thermal_diffusivity_mm2_per_s": 0.86, "isochoric_heat_capacity_MJ_per_m3_K": 2.04, "heat_carriers": {"median_free_path_nm": 6.7, "median_speed_km_per_s": 2.1, "median_lifetime_ps": 3.0, "percent_of_heat_capacity_that_carries_half_the_heat": 2.4}, "frequency_below_which_heat_is_carried_cm-1": {"50%": 64, "90%": 134}, "percent_of_heat_by_frequency_cm-1": {"0 to 20": 7, "20 to 40": 19, "40 to 60": 20, "60 to 80": 19, "80 to 100": 12, "100 to 120": 8, "120 to 140": 6, "140 to 160": 3, "160 to 180": 1, "over 180": 4}, "percent_of_heat_by_branch": {"1": 21, "2": 26, "3": 30, "4": 3, "5": 3, "6": 2, "7 to 15": 16}, "modes_that_carry_the_most_heat": [{"branch": 3, "at": "q = (1/13, 0, 0)", "equivalent_wavevectors": 4, "frequency_cm-1": 25, "speed_km_per_s": 4.3, "lifetime_ps": 17, "percent_of_heat": 2.7}, {"branch": 3, "at": "q = (0, 0, 1/7)", "equivalent_wavevectors": 2, "frequency_cm-1": 22, "speed_km_per_s": 4.6, "lifetime_ps": 35, "percent_of_heat": 2.5}, {"branch": 3, "at": "q = (1/13, 0, 1/7)", "equivalent_wavevectors": 8, "frequency_cm-1": 34, "speed_km_per_s": 4.4, "lifetime_ps": 7.4, "percent_of_heat": 2.0}, {"branch": 3, "at": "q = (1/13, 1/13, 0)", "equivalent_wavevectors": 4, "frequency_cm-1": 36, "speed_km_per_s": 4.3, "lifetime_ps": 14, "percent_of_heat": 1.8}, {"branch": 1, "at": "q = (1/13, 0, 1/7)", "equivalent_wavevectors": 8, "frequency_cm-1": 17, "speed_km_per_s": 2.3, "lifetime_ps": 24, "percent_of_heat": 1.8}, {"branch": 1, "at": "q = (1/13, 0, 0)", "equivalent_wavevectors": 4, "frequency_cm-1": 14, "speed_km_per_s": 2.5, "lifetime_ps": 31, "percent_of_heat": 1.6}, {"branch": 3, "at": "q = (1/13, 1/13, 1/7)", "equivalent_wavevectors": 8, "frequency_cm-1": 42, "speed_km_per_s": 4.4, "lifetime_ps": 6.4, "percent_of_heat": 1.5}, {"branch": 3, "at": "q = (2/13, 1/13, 1/7)", "equivalent_wavevectors": 16, "frequency_cm-1": 59, "speed_km_per_s": 4.0, "lifetime_ps": 4.2, "percent_of_heat": 1.4}], "heat_capacity_weighted_anharmonic_linewidth_percent_of_frequency": 3.5, "cubic_forces_at_classical_thermal_displacements_percent_of_harmonic": 28, "four_phonon_percent_of_heat_carrying_phonons_scattering": 14, "tunnelling_percent_of_conductivity": 10}, "ground_state": {"method": "r²SCAN", "program": "dft", "energy_above_hull_meV_per_atom": 0, "magnetic_order": "none"}, "notes_on_the_results": {"notes": ["The conductivity would be 17% higher without four-phonon scattering, and unchanged in the relaxation-time approximation.", "Our own correction for the longest sound waves, which phono3py's mesh samples poorly, gives 7% of the conductivity.", "A separate calculation of its harmonic spectrum, by frozen waves, found no imaginary mode at its own wavevectors."]}, "run_times": {"this_property": ["Drawing of randomly displaced supercells: 1 s on 4 vCPUs (AMD EPYC).", "r²SCAN single point, 112 runs: from 13 s (30 atoms, 24 k-points) to 56 s (30 atoms, 4×4×4 k-mesh) on 16 vCPUs, summing to 49 min.", "r²SCAN single point, 30 runs (20 atoms, 36 k-points): 37 to 65 s each on 4 vCPUs, summing to 26 min.", "phono3py and FourPhonon, phonon Boltzmann transport with three-phonon scattering and randomly sampled four-phonon processes, after a fit of force constants to given forces (5 atoms, 2,366 three-phonon q-points): 3.4 min on 16 vCPUs (AMD EPYC).", "Together these used 16 vCPU-hours."]}}